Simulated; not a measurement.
{"property": "binding energies and charge levels of a defect pair", "host": "4H-SiC", "formula": "SiC", "space_group": "P6_3mc", "defect": "F on a site of C next to an interstitial N", "symbol": "F_C–N_i", "method": "The defects' values and the gaps are calculated by DFT, and not measured. The main ones are the hybrid HSE06's, with r²SCAN's beside them where those were obtained. The program is the DFT code, a plane-wave PAW code, at 420 eV, with one mean-value k-point in each supercell. In every functional the cell is held at r²SCAN's lattice, and the host's sites and the distances between them are r²SCAN's. At each charge r²SCAN relaxed many starts in the small cell (sites, bonds made or broken, spins and random moves), and the best of those in the main cell. HSE06 then relaxed the best few at the charges that might be stable, with further starts where a carrier might settle on one atom. In the main cell the lowest states' energies add r²SCAN's change from that k-point to a 2×2×2 mesh. Charged cells have Kumagai and Oba's correction (Phys. Rev. B 89, 195205), by our own code, with the static permittivity. Band edges are the perfect crystal's in the same functional, a hybrid's from a coarse mesh plus r²SCAN's change to a fine one, and they aren't shifted to the measured gap. As a check of the size, r²SCAN's lowest structures were relaxed again in the large cell. There is no spin–orbit coupling, dispersion term or vibrational energy. Each run's spin is collinear and fixed. Open shells with no net spin were tried only on dangling bonds in a covalent crystal, or where some moments had turned over by themselves. Holes on separate anions were mostly tried only with parallel spins, so their net spin is undecided.", "known_error": "Against 60 measured levels of pairs, most of them in Si and none a deep one in an oxide, this method's HSE06 missed by 0.09 eV on average and by at most 0.42, so close levels or spins may be in the wrong order, and 14 of the 60 came out metastable or at or beyond a band's edge. Against 18 measured binding energies HSE06 missed by 0.21 eV on average and by at most 0.74, nearly always binding too strongly. Other functionals' values weren't checked against measurements. Levels in wide-gap oxides and nitrides are probably less sure, since they move with the share of exact exchange. The large cell moved about 95% of r²SCAN's levels and bindings by 0.09 eV or less, though it tends to move a layered host's further. Searching 61 defects again, with three times the random moves, found a lower state in HSE06 for 5 of them, by 0.2 to 0.5 eV, and at 7 of 183 stable charges.", "definitions": "The two parts are nearest neighbours of their kinds of site, and an interstitial lies beside its partner or on an atom beside it. A binding energy is the separate parts' energy less the pair's, so it's positive where they attract. At a fixed charge the parts share it in the cheapest way that their counted states allow, which may leave a hole (h⁺) or an electron (e⁻) to the crystal. At a given Fermi level each has its own stable charge, and electrons come and go at that level. A neutral defect is the lowest of its neutral state and its charged ones with their carriers given to the crystal, at the band's edge or self-trapped. Each charge has the lowest sites, shape and spin that were found for it, so a level may join states on unlike sites. Levels are thermodynamic. Stable charges, structures and unlabelled values are HSE06's. A level at or just beyond an edge is of a localised state, and may lie inside the real gap, above all where HSE06's is too narrow. Another functional's values are for the same charges, from its own valence band, and may lie outside its own gap. They're left out where no such state was obtained in it, or its lowest isn't counted. A state isn't counted if a carrier has over 30% of its weight spread on the far half of the atoms, so shallow, hydrogen-like levels are missing, and such a donor or acceptor shows as charged across the gap. Nor is one in which the host breaks down at an extreme charge, by joining its anions with more holes than the parts bring or by further atoms leaving their sites, though most that have a milder charge's shape do count, as do most pairs with v_O at +2. Such states weren't searched in full. A state's energy is its cell's less the perfect cell's, with its electrons exchanged at the valence band's top and no reservoir for its atoms. Its nearest atoms are in Å from its middle. An atom's moment is the spin in its share of the cell, which can be a neighbour's dangling bond's. A small v is a vacancy.", "notes_with_values_in_HSE06_unless_they_name_another_method": ["Some of these results are doubtful; see the notes after them."], "band_gap_eV": {"HSE06": 3.14, "r2SCAN": 2.6}, "binding_energies": {"at_fixed_charge": [{"reaction": "F_C(+2) + N_i(0) → F_C–N_i(+2)", "binding_eV": {"HSE06": 3.15, "r2SCAN": 3.06, "r2SCAN_in_the_large_cell": 3.02}}, {"reaction": "F_C(+1) + N_i(0) → F_C–N_i(+1)", "binding_eV": {"HSE06": 4.04, "r2SCAN": 4.16, "r2SCAN_in_the_large_cell": 4.08}}], "by_fermi_level_in_HSE06": [{"fermi_level": "the valence band's top", "reaction": "F_C(+3) + N_i(+2) + 3 e⁻ → F_C–N_i(+2)", "binding_eV": {"HSE06": 0.86}}, {"fermi_level": "mid-gap", "reaction": "F_C(+1) + N_i(0) → F_C–N_i(+1)", "doubt": "Undecided, since in HSE06 it would move by +1.9 eV with the rearranged states that aren't counted.", "binding_eV": {"HSE06": 4.04}}, {"fermi_level": "the conduction band's bottom", "reaction": "F_C(-1) + N_i(-1) → F_C–N_i(+1) + 3 e⁻", "doubt": "Undecided, since in HSE06 it would move by +3.4 eV with the rearranged states that aren't counted.", "binding_eV": {"HSE06": 2.55}}], "between_neutral_defects_in_HSE06": {"doubt": "Undecided, since in HSE06 it would move by +3.4 eV with the rearranged states that aren't counted.", "binding_eV": {"HSE06": 3.76}, "with_their_carriers_in_the_crystal": ["F_C–N_i(+1)"]}}, "stable_charges_in_HSE06": [2, 1], "charge_transition_levels": [{"transition": "(+2/+1)", "above_valence_band_eV": {"HSE06": 0.13, "r2SCAN": -0.42, "r2SCAN_in_the_large_cell": -0.39}, "below_conduction_band_in_HSE06_eV": 3.01}], "parts_alone": {"F_C": {"stable_charges_in_HSE06": [3, 1, 0, -1], "charge_transition_levels": [{"transition": "(+3/+1)", "above_valence_band_eV": {"HSE06": 1.11, "r2SCAN": 0.71, "r2SCAN_in_the_large_cell": 0.71}, "below_conduction_band_in_HSE06_eV": 2.03}, {"transition": "(+1/0)", "above_valence_band_eV": {"HSE06": 2.86, "r2SCAN": 2.4, "r2SCAN_in_the_large_cell": 2.4}, "below_conduction_band_in_HSE06_eV": 0.28}, {"transition": "(0/-1)", "above_valence_band_eV": {"HSE06": 3.02, "r2SCAN": 2.59, "r2SCAN_in_the_large_cell": 2.54}, "below_conduction_band_in_HSE06_eV": 0.12}], "levels_of_metastable_charges_between": [{"transition": "(+3/+2)", "above_valence_band_eV": {"HSE06": 1.21, "r2SCAN": 0.76, "r2SCAN_in_the_large_cell": 0.75}, "below_conduction_band_in_HSE06_eV": 1.93}, {"transition": "(+2/+1)", "above_valence_band_eV": {"HSE06": 1.01, "r2SCAN": 0.67, "r2SCAN_in_the_large_cell": 0.67}, "below_conduction_band_in_HSE06_eV": 2.13}]}, "N_i": {"stable_charges_in_HSE06": [2, 1, 0, -1], "charge_transition_levels": [{"transition": "(+2/+1)", "above_valence_band_eV": {"HSE06": 0.12, "r2SCAN": -0.16, "r2SCAN_in_the_large_cell": -0.16}, "below_conduction_band_in_HSE06_eV": 3.02}, {"transition": "(+1/0)", "above_valence_band_eV": {"HSE06": 0.96, "r2SCAN": 0.57, "r2SCAN_in_the_large_cell": 0.55}, "below_conduction_band_in_HSE06_eV": 2.18}, {"transition": "(0/-1)", "above_valence_band_eV": {"HSE06": 2.05, "r2SCAN": 1.71, "r2SCAN_in_the_large_cell": 1.68}, "below_conduction_band_in_HSE06_eV": 1.09}]}}, "states": [{"method": "HSE06, with r²SCAN's change to the finer mesh in its energy", "charge": 3, "stable_for_fermi_levels_eV": null, "net_spin_μB": 1, "structure": "One N lies between the sites, with 1 C at 1.43 Å and 2 Si at 1.67 to 1.92 Å. One F lies 0.68 Å from a 4-fold site of C, with 2 Si at 1.82 Å and 1 N at 2.26 Å. Those two atoms are 2.26 Å apart. Its largest moments, in μB, are 0.48 on N and 0.19 on C.", "energy_eV": {"HSE06": -937.915}, "of_which_Kumagai_Oba_correction_eV": 1.612}, {"method": "HSE06, with r²SCAN's change to the finer mesh in its energy", "charge": 2, "stable_for_fermi_levels_eV": [0.0, 0.13], "net_spin_μB": 0, "structure": "One N lies between the sites, with 1 C at 1.56 Å and 2 Si at 1.62 to 1.81 Å. One F lies 0.75 Å from a 4-fold site of C, with 2 Si at 1.79 to 1.81 Å and 1 N at 2.22 Å. Those two atoms are 2.22 Å apart.", "energy_eV": {"HSE06": -938.624}, "of_which_Kumagai_Oba_correction_eV": 0.756, "nearest_atoms": ["N 0.01 0.79 -0.77", "F -0.01 -0.79 0.77", "C 0.00 1.71 -2.04", "Si 0.00 -0.40 -1.87", "Si -1.72 -1.28 1.05", "Si 1.71 -1.27 1.06", "Si 0.00 1.79 0.74", "Si 1.62 2.57 -1.58", "Si -1.62 2.56 -1.58", "C 1.60 2.58 0.30", "C -1.57 -1.14 2.86", "C -1.60 2.57 0.30", "C 1.56 -1.14 2.87"], "next_state_found": {"method": "HSE06", "higher_by_eV": {"HSE06": 0.31}, "net_spin_μB": 0, "structure": "One N lies between the sites, with 1 C at 1.60 Å, 3 Si at 1.72 to 2.05 Å and 1 F at 2.07 Å. One F lies 0.86 Å from a 4-fold site of C, with 1 Si at 1.62 Å and 1 N at 2.07 Å. Those two atoms are 2.07 Å apart."}}, {"method": "HSE06, with r²SCAN's change to the finer mesh in its energy", "charge": 1, "stable_for_fermi_levels_eV": [0.13, 3.14], "net_spin_μB": 1, "structure": "One F lies between the sites, with 1 Si at 1.61 Å and 1 N at 1.96 Å. One N lies 0.74 Å from a 4-fold site of C, with 3 Si at 1.78 to 1.86 Å and 1 F at 1.96 Å. Those two atoms are 1.96 Å apart. Its largest moments, in μB, are 0.71 on N.", "energy_eV": {"HSE06": -938.497}, "of_which_Kumagai_Oba_correction_eV": 0.224, "nearest_atoms": ["F 0.00 0.48 -0.85", "N 0.00 -0.48 0.85", "Si 0.00 -0.29 -2.26", "Si 0.00 -2.26 0.86", "Si -1.57 0.52 0.88", "Si 1.58 0.52 0.88", "C -1.62 0.53 -2.59", "C 1.62 0.53 -2.58", "C 0.00 -2.18 2.73", "C -1.54 2.25 0.13", "C 1.54 2.25 0.14", "Si -1.55 2.27 -1.80", "Si 1.55 2.27 -1.80"], "next_state_found": {"method": "HSE06, with r²SCAN's change to the finer mesh in its energy", "higher_by_eV": {"HSE06": 0.06}, "net_spin_μB": 1, "structure": "One N lies 0.78 Å from a 4-fold site of C, with 3 Si at 1.79 to 1.91 Å and 1 F at 1.94 Å. One F lies between the sites, with 2 Si at 1.63 to 2.00 Å and 1 N at 1.94 Å. Those two atoms are 1.94 Å apart. Its largest moments, in μB, are 0.65 on N."}}, {"method": "HSE06, with r²SCAN's change to the finer mesh in its energy", "charge": 0, "stable_for_fermi_levels_eV": null, "net_spin_μB": 0, "structure": "One F lies between the sites, with 2 Si at 1.67 to 2.10 Å. One N lies between the sites, with 1 C at 1.52 Å and 2 Si at 1.68 to 1.99 Å. A 4-fold site of C is empty, 1.01 Å from the F and 1.53 Å from the N. Those two atoms are 2.30 Å apart. Of the host's other atoms, these have drawn together: Si–Si from 3.08 to 2.46 Å. Of the host's other atoms, these have drawn apart: C–Si from 1.88 to 2.63 Å.", "energy_eV": {"HSE06": -935.003}, "of_which_Kumagai_Oba_correction_eV": 0}], "search": {"charges_tried": [0, 1, 2, 3, 4], "r2SCAN_relaxations_in_the_small_cell": 358, "r2SCAN_relaxations_in_the_main_cell": 36, "HSE06_relaxations": 13}, "host_crystal": {"lattice": "relaxed in r²SCAN", "primitive_cell_Å": ["3.0775 0.0000 0.0000", "-1.5388 2.6652 0.0000", "0.0000 0.0000 10.0765"], "atoms_Å": ["Si 0.0000 0.0000 10.0762", "Si 0.0000 0.0000 5.0380", "Si 0.0000 1.7768 2.5194", "Si 1.5388 0.8884 7.5577", "C 0.0000 0.0000 1.8885", "C 0.0000 0.0000 6.9268", "C 0.0000 1.7768 4.4143", "C 1.5388 0.8884 9.4526"], "static_permittivity_in_r2SCAN_xx_yy_zz": [9.7, 9.7, 10.4], "supercells": {"small": {"atoms": 96, "nearest_image_Å": 10.7}, "main": {"atoms": 160, "nearest_image_Å": 12.3, "matrix": [[0, 4, 0], [2, -1, -1], [-5, -2, 0]], "k_point": [0.188, 0.145, 0.25]}, "large": {"atoms": 320, "nearest_image_Å": 15.9}}}, "notes_on_the_results": {"notes_with_values_in_HSE06_unless_they_name_another_method": ["F_C–N_i(+2) is metastable: in r²SCAN the same atoms are 1.15 eV lower as another defect, which isn't counted and wasn't itself searched. There: One N lies on a 4-fold site of C, with 4 Si at 1.83 to 1.94 Å and 1 F at 2.24 Å. One F lies between the sites, with 1 C at 1.52 Å and 1 Si at 1.68 Å. Those two atoms are 2.24 Å apart. Of the host's other atoms, these have drawn apart: Si–C from 1.89 to 3.07 Å.", "In HSE06, for Fermi levels from 0.00 to 3.14 eV, the atoms of F_C–N_i are lowest at the charge 0, by up to 3.43 eV, with an atom on or near another's site. That is taken as another defect and isn't counted, so the charges that are given as stable there are only metastable. There: One F lies between the sites, with 3 Si at 1.78 to 1.95 Å, 1 N at 2.18 Å and 4 C at 2.26 to 2.29 Å. One N lies on a 4-fold site of C, with 4 Si at 1.81 to 2.02 Å and 1 F at 2.18 Å. Those two atoms are 2.18 Å apart.", "In r²SCAN, at some Fermi levels, the atoms of N_i are lower as another defect of charge +3, which isn't counted. There: One N lies on a 4-fold site of C, with 4 Si at 1.82 to 1.93 Å. One C lies 0.66 Å from a 4-fold site of C, with 1 C at 1.26 Å and 2 Si at 1.88 Å. Those two atoms are 3.87 Å apart. Of the host's other atoms, these have drawn apart: Si–C from 1.88 to 2.61 Å and Si–C from 1.88 to 2.61 Å."]}, "run_times": ["search of many r²SCAN relaxations, four at a time, in the small cell, 9 runs (96 to 97 atoms): 704 to 1,687 s each on 16 vCPUs (AMD EPYC).", "r²SCAN relaxation, in the main cell, 37 runs: 28 to 292 s each on 8 vCPUs (AMD EPYC, Intel Xeon).", "HSE06 band edges, in the primitive cell (8 atoms): 8 s on 32 vCPUs (AMD EPYC).", "r²SCAN band edges, in the primitive cell, 2 runs (8 atoms): 6 to 10 s each on 32 vCPUs (AMD EPYC).", "HSE06 relaxation, in the main cell, 14 runs: 5 to 12 s each on one H100.", "r²SCAN single point, in the main cell on 2×2×2 k-points, 21 runs: 26 to 86 s each on 16 vCPUs (AMD EPYC, Intel Xeon).", "r²SCAN single point, in the main cell, 7 runs: 27 to 49 s each on 8 vCPUs (AMD EPYC).", "r²SCAN relaxation, in the large cell: 31 s on 32 vCPUs (AMD EPYC).", "r²SCAN relaxation, in the large cell, 2 runs: 5 to 6 s each on one H100."]}